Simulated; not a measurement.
{"formula": "BeSiN2", "space_group": "Pna2_1", "property": "point defect", "of": {"defect": "Li on Be's site"}, "method": {"name": "DD-RSH-CAM supercell at one k-point, with the atoms held where r²SCAN left them after a search in PBEsol, and corrected for its size", "program": "VASP 6.6.1, with our DFT code for the band gap and the permittivities, and pydefect 0.10.1 for the correction", "known_error": "Four deep acceptors' levels were 0.4 to 1.2 eV deeper than measured."}, "notes": ["Charges from +1 to −1 were calculated, in a supercell of 128 atoms whose images lie 11.0 Å apart. There, at one mean-value k-point, away from Γ, VASP relaxed seven defect structures with PBEsol, and then, with r²SCAN, the best at each charge that the defect held. A relaxation stops, often at its first step in the second functional, once it is predicted to gain under 4 meV more in the first or 8 meV in the second, and that gain is counted. One that runs out of steps may have up to 50 meV left. The size correction (after Kumagai and Oba) uses a static permittivity of 8.0 to 9.1 by axis.", "Only the nearest neighbours are listed, so longer bonds may be left out.", "The remaining notes are on the crystal's structure and ground state.", "The gap in r²SCAN is typically 20 to 30% too narrow, by our tests."], "values": {"host_band_gap_eV": 7.51, "stable_charges": [0, -1], "further_charges_may_be_stable": true, "transition_levels": [{"charges": "0/-1", "above_valence_band_eV": 1.48, "below_conduction_band_eV": 6.02}]}, "structure": {"cell": {"a": 4.971, "b": 5.741, "c": 4.673}, "sites": [["Be", "4a", 0.083, 0.1253, 0], ["Si", "4a", 0.0851, 0.6251, -0.0003], ["N", "4a", 0.0847, 0.1281, 0.3795], ["N", "4a", 0.0791, 0.6221, 0.374]], "relaxed_in": "r²SCAN", "starting_structure": "a measured one from the Crystallography Open Database"}, "ground_state": {"method": "r²SCAN", "program": "our DFT code", "energy_above_hull_meV_per_atom": 0, "magnetic_order": "none"}, "notes_on_the_results": {"notes": ["VASP then ran DD-RSH-CAM on three of the defect's structures and on the perfect cell, with the atoms held. Those are the states that were stable in r²SCAN or might become so, and the hybrid hasn't tested any other charge. The valence-band top is the perfect cell's highest level, moved by r²SCAN's step from its k-point to the true top, and the gap of 7.5 eV is DD-RSH-CAM's by our DFT code. DD-RSH-CAM's share of exact exchange falls from 100% at short range to 23% at long range, which is the inverse of the crystal's electronic permittivity, and is half way between at 0.3 Å.", "As the Fermi level rises through the gap, the defect's charge goes from 0 to −1. (0/−1) lies 1.48 eV above the valence-band top and 6.02 eV below the conduction-band bottom. No positive state was found to be stable in the gap (but no starting structure put a second hole into the first one's distortion).", "Counting from the valence-band top, the study from r²SCAN's energies, in HSE06's gap of 6.5 eV, has (0/−1) at 1.26 eV. That puts (0/−1) 5.24 eV below HSE06's conduction-band bottom. That study's energy at a charge of 0 isn't plain r²SCAN's, whose self-interaction tends to spread a carrier. The trapped hole's energy is taken from its orbital, as calculated in the same structure without that carrier.", "At a charge of −1, it has 4 N at 1.92 Å, where Be had 4 N at 1.77 Å. At a charge of 0, with one unpaired electron and 68% of the atoms' spin on one N, it has 4 N at 1.87 to 2.11 Å, where Be had 4 N at 1.77 Å.", "With self-interaction taken out, the study in r²SCAN traps a hole 1.26 eV from the valence-band top, at a charge of 0. Methods can differ by half an eV or more on such a carrier, even on one structure."]}, "run_times": {"this_property": ["Our DFT code, r²SCAN DFPT permittivity and Born charges with their ground state (16 atoms, 72 k-points, further k-points of its own for the field's response): 8 s on 16 vCPUs (AMD EPYC).", "Our DFT code, RPA@r²SCAN dielectric matrix at one q-point with its ground state (16 atoms, 4 k-points, 1,197 empty bands, 150 eV screening cutoff): 17 s on 16 vCPUs (AMD EPYC).", "Our DFT code, DD-RSH-CAM single point (16 atoms, 54 k-points): 20 s on 16 vCPUs (AMD EPYC).", "Our DFT code, DD-RSH-CAM's screened stand-in single point with band energies (16 atoms, 54 k-points, bands at 3 k-points): 33 s on 16 vCPUs (AMD EPYC).", "Our DFT code, r²SCAN single point (16 atoms, 72 k-points): 4 s on 4 vCPUs (AMD EPYC).", "Our DFT code, HSE06 single point with band energies (16 atoms, 54 k-points, bands at 3 k-points): 18 s on 16 vCPUs (AMD EPYC).", "Our DFT code, r²SCAN single point with band energies (16 atoms, 180 k-points, bands at 4 k-points): 16 s on 4 vCPUs (AMD EPYC).", "Our DFT code, r²SCAN DFPT Γ-point phonons, permittivity and Born charges with their ground state (16 atoms, 72 k-points, further k-points of its own for the field's response): 11 s on 16 vCPUs (AMD EPYC).", "pydefect, finite-size charge corrections, 13 runs: 2 to 3 s each on 4 vCPUs (Intel Xeon), summing to 29 s.", "Its runs, timed or not, include those on the perfect crystal, and the semilocal search for the defect's structures."]}}